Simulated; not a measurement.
{"formula": "RbCu4F8", "space_group": "C2/m", "property": "magnetic ground state among collinear orders", "method": {"name": "r²SCAN", "program": "dft", "known_error": "On oxides and halides that come out as metals without a U in our tests, it told rightly whether a magnet has a net moment or is an antiferromagnet in 25 of 44, and gave moments to 32 of 38 that have no magnetic order. Its competing phases and elements may have used any of our builds. Put on one zero, their energies agreed within 0.13 meV per atom in nine of ten, but about one magnetic run in fifty ended in another state."}, "notes": ["The moments are spins alone, and a site's is that within a sphere whose radius is about 0.4 of its atom's shortest bond.", "A label such as Cu1 counts that element's sites, in the structure's order.", "Without a U, r²SCAN can turn an insulating oxide or halide with moments into a metal.", "r²SCAN can give a metal moments that are too large, or that the real one lacks, and can choose the wrong order."], "caution": "Some of these results are doubtful; see the notes after them.", "structure": {"cell": {"a": 11.667, "b": 5.919, "c": 7.515, "beta": 118.83}, "sites": [["Rb", "2a", 0, 0, 0], ["Cu", "2c", 0, 0, 0.5], ["Cu", "2d", 0, 0.5, 0.5], ["Cu", "4f", 0.25, 0.25, 0.5], ["F", "4i", 0.2346, 0, 0.6555], ["F", "4i", 0.2601, 0, 0.3357], ["F", "8j", 0.0171, 0.2479, 0.3418]], "relaxed_in": "r²SCAN", "starting_structure": "a calculated one from the Alexandria database"}, "values": {"magnetic_order": "ferromagnetic", "kind_of_order_is_decided_in_this_method": false, "net_moment_μB_per_formula_unit": 3.0, "magnetisation_T": 0.15, "site_moments_μB": {"Cu1": 0.61, "Cu2": 0.57, "Cu3": 0.62, "F1": 0.08, "F2": 0.08, "F3": 0.07}, "spin_polarisation_at_fermi_level_percent": -100, "whole_band_gap_of_the_insulating_spin_eV": 3.91, "list_of_orders": [{"order": "parallel spins", "energy_meV_per_magnetic_atom": 0}, {"order": "spins opposed in none of the Cu1–Cu2 pairs at 2.96 Å, none of the Cu1–Cu3 pairs at 3.27 Å, all at 6.78 Å and all of the Cu1–Cu2 pairs at 6.94 Å", "energy_meV_per_magnetic_atom": 0.2}, {"order": "spins opposed in none of the Cu1–Cu2 pairs at 2.96 Å, half of the Cu1–Cu3 pairs at 3.27 Å, half at 6.78 Å and all of the Cu1–Cu2 pairs at 6.94 Å", "energy_meV_per_magnetic_atom": 0.9}, {"order": "spins opposed in all of the Cu1–Cu2 pairs at 2.96 Å, all of the Cu1–Cu3 pairs at 3.27 Å, all at 6.78 Å and all of the Cu1–Cu2 pairs at 6.94 Å", "energy_meV_per_magnetic_atom": 5.7}]}, "ground_state": {"method": "r²SCAN", "program": "dft", "energy_above_hull_meV_per_atom": 86}, "notes_on_the_results": {"notes": ["By their coarse meshes of k-points, the list's energies can be several meV off.", "The polarisation is averaged over about 0.1 eV, and is negative since it favours the minority spin.", "The magnetic order is undecided, since the lowest states are too close to rank with confidence. One of them has opposed spins and no net moment, and the values are for another.", "This is the lowest state found from 20 collinear starts. The list's distances and energies, per Cu, are from rougher runs with fewer k-points, on the structure relaxed from parallel spins. With the full k-points, and relaxed only where that promised a gain, the best other state lies 0.2 meV per Cu higher. The list leaves out further states, from +1.1 up.", "The ground state's Fermi level lies less than 0.1 eV above a gap of about 1.2 eV, with 1 electron between them for every 13 atoms. It is a half-metal, with its gap in the majority spin."]}}